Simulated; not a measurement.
{"formula": "CaMg2AsP", "space_group": "P3m1", "property": "effective masses", "method": {"name": "r²SCAN without spin–orbit coupling or phonons, as the bare bands' conductivity masses, averaged over each edge's carriers at 300 K", "program": "The DFT code and BoltzTraP2 26.3.1", "known_error": "In our tests against HSE06 with spin–orbit coupling, r²SCAN's mean masses were 8% off for the electrons of 12 semiconductors and 13% off for the holes of nine, which were mostly too light."}, "notes": ["A carrier's mass is the harmonic mean over directions.", "The distance to the next band is the least at one k-point, among the states within 0.1 eV of the edge.", "The remaining notes are on the crystal's structure and ground state.", "The gap in r²SCAN is typically 20 to 30% too narrow, by our tests."], "structure": {"cell": {"a": 4.288, "c": 7.034}, "sites": [["Ca", "1a", 0, 0, 0], ["Mg", "1b", "1/3", "2/3", 0.3573], ["Mg", "1c", "2/3", "1/3", 0.626], ["As", "1b", "1/3", "2/3", 0.7464], ["P", "1c", "2/3", "1/3", 0.2509]], "relaxed_in": "r²SCAN", "starting_structure": "a calculated one from the Open Quantum Materials Database"}, "values": {"electron_mass_mₑ": 0.42, "electron_masses_by_direction_mₑ": {"in the ab plane": 0.3, "along c": 2.3}, "electron_density_of_states_mass_mₑ": 1.6, "effective_density_of_conduction_states_at_300_K_per_cm3": 5.3e+19, "conduction_bottom_at": "M", "distance_to_the_next_conduction_band_eV": 1.2, "hole_mass_mₑ": 0.52, "hole_masses_by_direction_mₑ": {"in the ab plane": 1.1, "along c": 0.26}, "hole_density_of_states_mass_mₑ": 0.67, "effective_density_of_valence_states_at_300_K_per_cm3": 1.4e+19, "valence_top_at": "Γ", "distance_to_the_next_valence_band_eV": 0.01}, "ground_state": {"method": "r²SCAN", "program": "dft", "energy_above_hull_meV_per_atom": 4, "magnetic_order": "none"}, "run_times": {"this_property": ["r²SCAN single point with band energies, 6 runs (5 atoms, 108 k-points): from 9 s (bands at 69 k-points) to 19 s (bands at 320 k-points) on 4 vCPUs (AMD EPYC), summing to 84 s.", "BoltzTraP2, band interpolation and Boltzmann transport (5 atoms, 4 bands, 628 irreducible k-points): 40 s on 4 vCPUs (AMD EPYC).", "Together these used 8.3 vCPU-minutes."]}}